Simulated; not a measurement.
{"formula": "Li3Tl3ZnBr8", "space_group": "R-3m", "property": "band gap", "method": {"name": "HSE06, without phonons or spin–orbit coupling, but for the values that name the coupling", "program": "dft", "known_error": "In our tests on ten halides of Tl or Pb, HSE06 without spin–orbit coupling missed the measured gap by 0.3 eV on average, either way."}, "notes": ["The change that spin–orbit coupling makes to the gap is from HSE06 made self-consistent with it.", "In our tests on five halides of Tl or Pb, HSE06's gap with the coupling was 0.4 to 1.0 eV narrower than the measured one.", "Coordinates of k are in the reciprocal axes of the conventional cell."], "values": {"band_gap_eV": 2.62, "gap_type": "indirect", "valence_top_at": "zone-boundary point k = (0, 0, 1.5)", "conduction_bottom_at": "Γ", "least_direct_gap_eV": 3.39, "least_direct_gap_at": "zone-boundary point k = (0, 0, 1.5)", "band_gap_with_spin_orbit_eV": 2.45, "least_direct_gap_with_spin_orbit_eV": 3.19}, "structure": {"cell": {"a": 7.923, "c": 22.993}, "sites": [["Li", "9d", 0.5, 0, 0.5], ["Tl", "9e", 0.5, 0, 0], ["Zn", "3b", 0, 0, 0.5], ["Br", "6c", 0, 0, 0.2315], ["Br", "18h", 0.161, 0.839, 0.5635]], "relaxed_in": "r²SCAN+rVV10", "starting_structure": "a calculated one from the Alexandria database"}, "ground_state": {"method": "r²SCAN+rVV10", "program": "dft", "energy_above_hull_meV_per_atom": 65, "band_gap_eV": 2.2, "band_gap_with_spin_orbit_eV": 2.03, "magnetic_order": "none"}, "run_times": {"this_property": ["HSE06 single point with band energies, 2 runs (15 atoms): 21 s (16 k-points, bands at 1 k-point) and 25 s (25 k-points, bands at 2 k-points) on 16 vCPUs (Intel Xeon).", "HSE06+SOC single point with band energies (15 atoms, 16 k-points, bands at 1 k-point): 46 s on 32 vCPUs (Intel Xeon).", "Together these used 37 vCPU-minutes."]}}